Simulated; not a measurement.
{"formula": "Gd2Zr2O7", "space_group": "C2/m", "property": "band gap and magnetic moments under pressure", "method": {"name": "r²SCAN, from cells of slightly less and more volume with the shape and atoms relaxed, at 0 K", "program": "dft", "known_error": "In our tests of r²SCAN on nine mostly stiff crystals without moments, the gap's dE/d ln V was on average 1.0 eV from the measured one and its dE/dP 7 meV per GPa, though a soft crystal's error per GPa can be many times that, and those tests say nothing of a magnet's slopes."}, "notes": ["The remaining notes are on the crystal's structure and ground state.", "The gap in r²SCAN is typically 20 to 30% too narrow, by our tests.", "r²SCAN can choose the wrong magnetic order, or give one to a crystal that really has none."], "caution": "Some of these results are doubtful; see the notes after them.", "values": {"gap_slope_with_pressure_meV_per_GPa": null, "gap_slope_with_log_volume_eV": null, "least_direct_gap_slope_with_log_volume_eV": null, "log_moment_slope_with_log_volume": 0.01, "hydrostatic_bulk_modulus_GPa": 88.6}, "measured": ["Measured on Gd2Zr2O7 (Fd-3m): bulk modulus 156 GPa (powder).", "Measured on Gd2Zr2O7 (pyrochlore, Fd-3m): bulk modulus 178 GPa."], "structure": {"cell": {"a": 7.002, "b": 9.578, "c": 5.59, "beta": 99.97}, "sites": [["Gd", "4g", 0, 0.3083, 0], ["Zr", "4i", 0.256, 0, 0.4012], ["O", "2c", 0, 0, 0.5], ["O", "4i", 0.4423, 0, 0.7279], ["O", "8j", 0.2327, 0.1719, 0.2023]], "relaxed_in": "r²SCAN", "starting_structure": "a calculated one from the Alexandria database"}, "ground_state": {"method": "r²SCAN", "program": "dft", "energy_above_hull_meV_per_atom": 117, "band_gap_eV": 4.65, "magnetic_order": "antiferromagnetic"}, "notes_on_the_results": {"notes": ["With 2% less and more volume (steps of 0.02 in ln V), and the shape and atoms relaxed, in the same magnetic order, the pressure changes by +1.62 and −1.93 GPa, which is a bulk modulus of 88.6 GPa. Each 1% of volume changes a by −0.13%, b by 0.89% and c by 0.34%, and the angles too.", "The r²SCAN gap changes by −21 meV when squeezed and by −9 meV when stretched. Those make no single slope. The squeezed side alone gives a dE/d ln V of 1.06 eV and the stretched side −0.46, and neither counts as a result.", "The least direct gap changes by −51 meV when squeezed and by +16 meV when stretched. Those make no single slope. The squeezed side alone gives a dE/d ln V of 2.53 eV and the stretched side 0.81, and neither counts as a result.", "The integral of the spin density's size, which is 1.28 μB per atom, changes by −0.02% when squeezed and by +0.02% when stretched, so d ln m/d ln V is 0.01.", "The remaining notes are on the crystal's structure and ground state.", "Another structure of this formula, one from the Materials Project in space group Fd-3m, lies 99 meV per atom below the crystal."]}, "run_times": {"this_property": ["r²SCAN relaxation in a fixed cell, 9 runs (11 atoms, 240 k-points, spin-polarised): from 38 s (3 steps) to 69 s (4 steps) on 16 vCPUs (AMD EPYC), summing to 7.8 min.", "r²SCAN single point with band energies, 3 runs (11 atoms, 240 k-points, bands at 48 k-points, spin-polarised): 14 to 30 s each on 16 vCPUs (AMD EPYC), summing to 69 s.", "Together these used 2.4 vCPU-hours."]}}